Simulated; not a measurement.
{"material": "amorphous Al₇₃Zr₁₀Si₉Li₈ oxide", "family": "silicate glasses and oxynitrides", "design": {"base": "Al", "second": "Si", "second_percent": 9, "third": "Li", "third_percent": 8, "fourth": "Zr", "fourth_percent": 10, "nitrogen": 0}, "nominal_atomic_percent": {"Al": 29.03, "Li": 3.18, "O": 60.24, "Si": 3.58, "Zr": 3.98}, "method": "One cell of this glass, which learned potentials quenched from the melt and DFT then relaxed. One cell's values scatter about the glass's. Springs kept the hot anions from pairing. So fast a quench leaves more disorder than a real glass has, and the composition may really crystallise or unmix. VASP then calculated the cells in r²SCAN+rVV10 at one k-point, without spin. A cell counts as relaxed if no force is over 0.15 eV/Å. A learned potential proposes how the ions follow a strain or a field, and directions in which it slides are pinned. That can leave one cell's modulus a fifth too high. The moduli are Voigt's averages, an upper bound. Neighbours are counted within 1.32 times the cation's usual distance to its three nearest anions, and their means are over the cations. The mean bond length averages each kind of bond's median. The formation energy is from the elements' crystals and molecules, whose runs had their own cutoff and k-meshes, with no correction. The electrons' responses are plain r²SCAN's. The spectrum is of independent electrons on a finer mesh, with the empty bands raised by HSE06's shift. Tauc's line is fitted where α is 30,000 to 200,000 per cm, and no gap is given where it ends well below the cells' lowest transitions. The index is at 633 nm, from ε∞ in a finite field, with that spectrum's dispersion.", "check_against_measurements": {"summary": "Against measurements on dense films and bulk glasses of oxides and oxynitrides, this method's mean error, and its root-mean-square error in a change, were: density 1% low and 5% (45 cases); Young's modulus 18% low and 21% (29 cases); index 1% high and 3% (34 cases); dielectric constant κ 3% low and 37% (76 cases); Tauc gap 13% low and 23% (31 cases, and 1 with no value). Over amorphous materials of all sorts, they were 1% high and 2% for 50 bond lengths, and 1% high and 13% for 53 coordination numbers. No formation energy or thermal conductivity was compared.", "properties": {"density": {"bar": "met", "least_change_taken_as_resolved": "12%"}, "Young's modulus": {"bar": "missed, with an error in a change of 21% (23% among films), against a bar of 11% and 64% for predicting no change", "least_change_taken_as_resolved": "26%"}, "refractive index": {"bar": "missed, with an error in a change of 4.1% among films, against a bar of 3.5% and 19% for predicting no change", "least_change_taken_as_resolved": "7%"}, "dielectric constant κ": {"bar": "missed, with an error in a change of 37% (45% among films), against a bar of 15% and 90% for predicting no change", "least_change_taken_as_resolved": "45%"}, "Tauc gap": {"bar": "missed, with an error in a change of 23%, against a bar of 9% and 39% for predicting no change", "least_change_taken_as_resolved": "26%"}, "mean bond length": {"bar": "missed, with an error in a change of 2.7% among films, against a bar of 2% and 22% for predicting no change", "least_change_taken_as_resolved": "4%"}, "mean coordination number": {"bar": "missed, with an error in a change of 13% (15% among films), against a bar of 10% and 69% for predicting no change", "least_change_taken_as_resolved": "17%"}}}, "atoms_in_the_cell": {"Al": 30, "Li": 4, "O": 61, "Si": 3, "Zr": 4}, "density_g_per_cm3": 3.336, "youngs_modulus_gpa": 143.17, "mean_coordination": 4.561, "mean_bond_length_angstrom": 1.857, "formation_energy_ev_per_atom": -3.181, "static_dielectric_constant": 9.799, "refractive_index": 1.724, "tauc_gap_ev": 5.716, "bulk_modulus_gpa": 109.788, "shear_modulus_gpa": 55.81, "electronic_dielectric_constant": 2.918, "hse06_gap_between_levels_at_gamma_ev": 5.755, "failures": [], "structure_from_the_learned_potential": {"cubic_cell_side_angstrom": 10.408, "positions_angstrom": {"Al": [[6.445, 0.2, 6.123], [5.904, 7.186, 6.195], [5.246, 0.401, 3.295], [0.158, 2.364, 8.027], [3.95, 0.167, 7.802], [9.768, 8.744, 9.882], [8.477, 1.788, 10.382], [1.176, 1.436, 0.491], [2.348, 1.308, 3.201], [6.905, 9.958, 1.068], [6.931, 4.413, 1.435], [9.218, 7.313, 5.579], [3.139, 1.74, 5.821], [5.198, 3.231, 3.929], [7.335, 3.255, 6.22], [4.835, 3.966, 7.002], [9.652, 0.079, 2.278], [3.342, 9.153, 4.851], [7.741, 7.122, 0.474], [4.524, 7.836, 8.911], [3.054, 3.57, 1.777], [6.708, 5.559, 3.86], [0.321, 9.359, 4.624], [4.124, 10.072, 0.343], [9.447, 4.112, 3.239], [3.46, 6.309, 6.063], [3.12, 2.468, 9.076], [7.883, 1.217, 3.897], [6.827, 9.387, 8.693], [2.914, 5.121, 9.398]], "Li": [[6.022, 1.686, 9.009], [7.862, 3.886, 8.821], [6.9, 8.339, 3.485], [10.379, 1.86, 5.002]], "O": [[7.255, 8.333, 1.626], [6.293, 9.872, 4.487], [10.252, 7.625, 4.164], [7.409, 0.368, 9.948], [5.565, 4.441, 2.581], [5.04, 5.647, 6.508], [1.794, 1.769, 4.772], [8.623, 4.303, 6.682], [8.026, 5.052, 2.765], [7.835, 9.865, 7.184], [3.501, 3.996, 8.122], [7.907, 0.485, 2.187], [4.078, 0.155, 5.888], [10.238, 4.874, 4.661], [1.005, 10.272, 3.046], [3.449, 3.643, 0.081], [9.068, 2.466, 8.889], [9.194, 6.123, 0.356], [1.723, 2.359, 1.867], [0.251, 4.738, 2.103], [5.434, 9.047, 9.891], [1.066, 6.924, 1.524], [1.357, 2.189, 9.358], [1.244, 5.128, 9.984], [0.695, 3.723, 7.035], [3.715, 8.357, 1.173], [5.72, 0.208, 7.736], [9.876, 8.857, 6.339], [2.594, 6.522, 7.574], [9.908, 1.295, 0.921], [4.159, 1.046, 9.531], [6.294, 3.274, 7.661], [7.444, 3.138, 0.437], [4.042, 6.414, 9.838], [9.273, 10.326, 4.149], [10.094, 9.979, 8.675], [8.099, 8.227, 9.504], [6.433, 5.926, 0.619], [7.457, 1.591, 5.695], [4.348, 3.011, 5.575], [1.774, 9.162, 5.706], [6.517, 4.162, 4.917], [7.47, 6.942, 5.277], [2.463, 7.909, 3.533], [3.542, 10.328, 3.456], [10.091, 9.144, 1.152], [10.224, 6.372, 6.716], [4.312, 7.821, 5.576], [0.72, 7.773, 9.386], [3.79, 2.545, 3.03], [6.193, 1.846, 3.544], [9.098, 2.514, 3.693], [5.648, 6.875, 3.344], [3.043, 5.315, 2.22], [2.501, 5.47, 4.958], [2.314, 0.038, 0.637], [5.32, 0.132, 1.573], [2.871, 1.557, 7.513], [5.96, 7.881, 7.789], [10.108, 1.144, 6.732], [3.245, 8.995, 8.307]], "Si": [[0.299, 5.712, 0.721], [9.419, 10.195, 7.234], [10.13, 4.764, 6.333]], "Zr": [[1.392, 8.064, 7.616], [1.381, 6.124, 3.535], [4.598, 6.527, 1.655], [1.794, 8.772, 1.768]]}}, "structure_relaxed_by_dft": {"cubic_cell_side_angstrom": 10.404, "positions_angstrom": {"Al": [[6.468, 0.195, 6.13], [5.897, 7.195, 6.19], [5.239, 0.393, 3.304], [0.172, 2.361, 8.019], [3.939, 0.172, 7.794], [9.76, 8.745, 9.888], [8.478, 1.785, 10.365], [1.166, 1.437, 0.491], [2.347, 1.306, 3.192], [6.889, 9.948, 1.066], [6.919, 4.403, 1.432], [9.217, 7.312, 5.584], [3.124, 1.747, 5.819], [5.199, 3.221, 3.925], [7.351, 3.251, 6.212], [4.85, 3.961, 6.988], [9.645, 0.071, 2.282], [3.329, 9.147, 4.859], [7.729, 7.111, 0.464], [4.532, 7.838, 8.915], [3.062, 3.566, 1.771], [6.703, 5.553, 3.864], [0.316, 9.356, 4.63], [4.119, 10.075, 0.345], [9.444, 4.12, 3.222], [3.458, 6.294, 6.081], [3.122, 2.481, 9.075], [7.883, 1.225, 3.892], [6.821, 9.386, 8.69], [2.911, 5.152, 9.348]], "Li": [[6.023, 1.693, 9.004], [7.858, 3.892, 8.807], [6.899, 8.331, 3.487], [10.37, 1.85, 4.986]], "O": [[7.225, 8.317, 1.616], [6.269, 9.855, 4.507], [10.247, 7.628, 4.167], [7.402, 0.372, 9.948], [5.558, 4.43, 2.58], [5.048, 5.644, 6.498], [1.79, 1.775, 4.76], [8.633, 4.305, 6.676], [8.017, 5.055, 2.759], [7.836, 9.867, 7.191], [3.522, 3.996, 8.111], [7.898, 0.452, 2.204], [4.035, 0.153, 5.891], [10.234, 4.876, 4.648], [0.998, 10.272, 3.048], [3.439, 3.656, 0.071], [9.07, 2.458, 8.872], [9.199, 6.143, 0.345], [1.725, 2.359, 1.86], [0.247, 4.74, 2.084], [5.434, 9.055, 9.892], [1.086, 6.922, 1.516], [1.356, 2.194, 9.359], [1.247, 5.141, 9.956], [0.714, 3.718, 7.025], [3.715, 8.36, 1.174], [5.71, 0.203, 7.726], [9.866, 8.848, 6.352], [2.608, 6.487, 7.612], [9.895, 1.29, 0.923], [4.153, 1.046, 9.527], [6.307, 3.27, 7.651], [7.453, 3.134, 0.437], [4.052, 6.419, 9.843], [9.277, 10.339, 4.159], [10.075, 9.999, 8.699], [8.091, 8.232, 9.502], [6.427, 5.912, 0.615], [7.47, 1.586, 5.692], [4.348, 3.006, 5.567], [1.76, 9.151, 5.713], [6.52, 4.149, 4.913], [7.468, 6.937, 5.282], [2.458, 7.912, 3.544], [3.532, 10.316, 3.458], [10.087, 9.131, 1.162], [10.245, 6.37, 6.709], [4.288, 7.816, 5.598], [0.717, 7.786, 9.373], [3.796, 2.533, 3.021], [6.193, 1.835, 3.548], [9.089, 2.522, 3.676], [5.636, 6.862, 3.359], [3.044, 5.303, 2.231], [2.487, 5.474, 4.972], [2.309, 0.045, 0.64], [5.313, 0.133, 1.581], [2.866, 1.571, 7.514], [5.963, 7.884, 7.788], [10.13, 1.138, 6.731], [3.249, 8.986, 8.302]], "Si": [[0.309, 5.721, 0.705], [9.423, 10.194, 7.243], [10.143, 4.762, 6.323]], "Zr": [[1.399, 8.048, 7.61], [1.38, 6.117, 3.53], [4.595, 6.522, 1.654], [1.799, 8.775, 1.774]]}}, "run_times": ["melt and quench on the learned potential PET-MAD-S 1.6 (with VASP's single points, to correct its pressure), 6 runs (98 to 102 atoms): 5,940 to 7,756 s each on 4 vCPUs (AMD EPYC).", "r²SCAN+rVV10 relaxation in VASP, 6 runs (98 to 102 atoms): 211 to 524 s each on 16 vCPUs (AMD EPYC, Intel Xeon).", "r²SCAN response to a field in VASP, 4 runs (98 to 102 atoms): 979 to 1,784 s each on 16 vCPUs (AMD EPYC, Intel Xeon).", "r²SCAN+rVV10 force constants in VASP, 4 runs (98 to 102 atoms): 381 to 562 s each on 16 vCPUs (AMD EPYC, Intel Xeon).", "r²SCAN+rVV10 elastic constants in VASP, 6 runs (98 to 102 atoms): 528 to 1,093 s each on 16 vCPUs (AMD EPYC, Intel Xeon).", "HSE06 levels in VASP, 4 runs (98 to 102 atoms): 147 to 168 s each on 16 vCPUs (AMD EPYC, Intel Xeon).", "r²SCAN optical spectrum in VASP, 4 runs (98 to 102 atoms): 330 to 810 s each on 16 vCPUs (AMD EPYC, Intel Xeon)."]}